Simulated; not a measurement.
{"formula": "PtN2", "space_group": "Pa-3", "property": "electric field gradients and quadrupole couplings", "method": {"name": "r²SCAN", "program": "dft", "known_error": "In our tests on 74 crystals, 83 quadrupole couplings of various elements lay typically 10% from the measured ones, and within 25% four times in five, though small ones can be far off."}, "notes": ["The gradients are for atoms at rest. Vzz is the tensor's principal value of largest size. A coupling is the size of eQVzz/h, for the isotope's tabulated quadrupole moment Q (Stone, IAEA, INDC(NDS)-0833, 2021).", "Spin–orbit coupling is left out, which can move the gradients at and beside Pt. In our tests it moved some heavy elements' by next to nothing, and Bi's in Bi₂Se₃ by over half.", "The remaining notes are on the crystal's structure and ground state.", "The gap in r²SCAN is typically 20 to 30% too narrow, by our tests."], "caution": "The crystal's structure or ground state is in some doubt; see the notes after the results.", "structure": {"cell": {"a": 4.82}, "sites": [["Pt", "4a", 0, 0, 0], ["N", "8c", 0.4151, 0.4151, 0.4151]], "relaxed_in": "r²SCAN", "starting_structure": "a calculated one from the Open Quantum Materials Database"}, "values": {"sites": {"Pt": {"Vzz_1e21_V_per_m2": null}, "N": {"Vzz_1e21_V_per_m2": 5.69, "asymmetry": 0.0, "Vzz_axis": "along ⟨111⟩ (towards a neighbouring N)", "isotope": "14N", "quadrupole_coupling_size_MHz": 2.81, "highest_NQR_line_MHz": 2.11}}}, "ground_state": {"method": "r²SCAN", "program": "dft", "energy_above_hull_meV_per_atom": 359, "magnetic_order": "none"}, "notes_on_the_results": {"notes": ["In 10²¹ V/m², Vzz comes out as −2.32 (asymmetry 0.00) at Pt. That isn't given as a value, since it's what is left of large parts that cancel, on which our codes have disagreed.", "Among the atoms of N, Vzz lies along 4 different directions.", "By Löwdin's projections, N's p orbital along the axis of Vzz holds 1.10 electrons, and the two across it 1.43 each on average. These counts move charge from anions to cations, so they compare only between sites with like neighbours, and to about 0.03 electron. In our tests such counts followed large changes of a gradient, but not always those of about 10%.", "The remaining notes are on the crystal's structure and ground state.", "Learned potentials relaxed some other structures of this formula and put them higher, and DFT didn't calculate them, so one may still be lower."]}, "run_times": {"this_property": ["r²SCAN single point with electric field gradients (12 atoms, 432 k-points): 6 s on 4 vCPUs (AMD EPYC).", "r²SCAN single point (12 atoms, 432 k-points): 6 s on 4 vCPUs (AMD EPYC).", "Together these used 48 vCPU-seconds."]}}